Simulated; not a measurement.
{"formula": "Ge4TeSe3", "space_group": "R3m", "property": "surface energy and band edges", "of": {"face": "(0 1 -1 2)", "terminations": ["2 Ge, with 2 Se at 0.33 Å beneath it as cut", "Se, with Te at 0.12 Å beneath it as cut"]}, "method": {"name": "r²SCAN+rVV10 on a slab", "program": "dft"}, "notes": ["The cut breaks 4.3 Ge–Se (2.61 Å) and 4.3 Ge–Te (2.81 Å) bonds per nm², besides 8.6 Ge–Se (3.21 to 3.24 Å) contacts, for the two new faces together.", "The slab's two sides differ, so its energy and stress are their means, and any pair of numbers is in the order of the terminations.", "The slab is bare and stoichiometric. A learned potential (PET-OMat) chose its cut.", "The values leave out spin–orbit coupling.", "The remaining notes are on the crystal's structure and ground state.", "The ground state's two gaps alone don't show whether spin–orbit coupling has inverted the bands.", "With spin–orbit coupling a gap in r²SCAN+rVV10 is usually too narrow, unless the bands are inverted, so it needn't be nearer the real one than the gap without."], "caution": "Some of these results are doubtful; see the notes after them.", "values": {"mean_surface_energy_J_per_m2": null, "ionisation_energy_eV": null, "electron_affinity_eV": null}, "structure": {"cell": {"a": 7.955, "c": 10.702}, "sites": [["Ge", "3a", 0, 0, 0], ["Ge", "9b", 0.1599, 0.8401, 0.3338], ["Te", "3a", 0, 0, 0.5296], ["Se", "9b", 0.1672, 0.8328, 0.8763]], "relaxed_in": "r²SCAN+rVV10", "starting_structure": "an ordered model of a disordered alloy, made by putting other elements into a structure from the Materials Project or the Crystallography Open Database and relaxing it with the learned potential PET-OMat", "slab": {"atoms": 40, "thickness_A": 21.1, "surface_cell": {"a": 5.82, "b": 7.96, "gamma": 90.0}}}, "ground_state": {"method": "r²SCAN+rVV10", "program": "dft", "energy_above_hull_meV_per_atom": 65, "magnetic_order": "none"}, "notes_on_the_results": {"notes": ["As cut, the slab seems to have an electric field inside, from a polar cut or from charge that passes between its sides, and it wasn't relaxed. Another termination of this face needn't have one. Such a field tilts a slab's levels, and makes its energy depend on its thickness. So its figures are unreliable, and none is given as a value.", "The remaining notes are on the crystal's structure and ground state.", "In r²SCAN+rVV10, a gap as narrow as this crystal's is often half the real one, or less."], "on_the_method": {"known_error": "None applies, since it gives no value."}}, "run_times": {"this_property": ["The learned potential PET-OMat, first guess at the structure, which DFT may not use (8 atoms): 8 s on 4 vCPUs (AMD EPYC).", "The learned potential PET-OMat, screening and relaxations of candidate slabs, 5 runs (at most 128 atoms): from 45 s (1 face) to 3.8 min (12 faces) on 16 vCPUs, summing to 8.7 min.", "r²SCAN+rVV10 single point, 21 runs: from 10 s (8 atoms, 168 k-points) to 3.8 min (80 atoms, 35 k-points, cell with vacuum) on 16 vCPUs (AMD EPYC), summing to 23 min.", "r²SCAN+rVV10 single point, 5 runs: from 17 s (8 atoms, 150 k-points) to 31 s (8 atoms, 210 k-points) on 4 vCPUs (AMD EPYC), summing to 2.0 min.", "r²SCAN+rVV10 relaxation in a fixed cell, 2 runs (12 k-points, cell with vacuum, 6 steps): 43 s (24 atoms) and 43 s (40 atoms) on 16 vCPUs (AMD EPYC).", "r²SCAN+rVV10 single point with band energies (40 atoms, 20 k-points, bands at 29 k-points, cell with vacuum): 91 s on 16 vCPUs (AMD EPYC).", "r²SCAN+rVV10 single point with band energies (8 atoms, 108 k-points, bands at 1 k-point): 10 s on 4 vCPUs (AMD EPYC).", "HSE06 single point with band energies, 3 runs (8 atoms, 108 k-points, bands at 3 k-points): 34 to 50 s each on 16 vCPUs (AMD EPYC), summing to 2.2 min.", "HSE06 single point (24 atoms, 6 k-points, cell with vacuum): 8.5 min on 16 vCPUs (AMD EPYC).", "Together these used 12 vCPU-hours.", "These runs were for 9 cuts of its faces together."]}}